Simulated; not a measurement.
{"formula": "MnAuI6", "space_group": "C2/m", "property": "relaxed structure and formation energy", "method": {"name": "r²SCAN+U+rVV10 (U = 1.7 eV on Mn)", "program": "dft", "known_error": "On oxides and halides with a U in our tests, it missed measured formation enthalpies by 0.03 eV per atom and volumes by 2% on average. Its competing phases and elements may have used any of our builds. Put on one zero, their energies agreed within 0.13 meV per atom in nine of ten, but about one magnetic run in fifty ended in another state."}, "notes": ["A learned potential took the relaxation's first steps, and DFT finished it. No distortion of lower symmetry was looked for, except any that an order of spins or orbitals brings, so the crystal may be unstable against one.", "The values with spin–orbit coupling rest on a further run, with no atom moved and the spins started along c. All the others leave it out.", "The hull is built from a list of measured and predicted phases of these elements, in the same method. Most of those were relaxed by a learned potential and then loosely by DFT, which in a few left the potential's cell as it was.", "The energies of the metals with a U, and of O₂, F₂ and Cl₂, each have a shift that is fitted to measured formation enthalpies.", "The states at the Fermi level are averaged over about 0.1 eV.", "A label such as I1 counts that element's sites, in the structure's order.", "Through its 6 I, Mn shares edges with 2 Au. Through its 4 I, Au shares edges with 2 Mn.", "The formation energy is relative to Mn's fitted energy, fcc Au and solid I₂.", "Our list of phases has no other structure of this formula, so none was compared.", "r²SCAN+U+rVV10 can choose the wrong magnetic order, or give one to a crystal that really has none."], "caution": "Some of these results are doubtful; see the notes after them.", "structure": {"cell": {"a": 9.041, "b": 8.869, "c": 7.751, "beta": 101.63}, "sites": [["Mn", "2a", 0, 0, 0], ["Au", "2c", 0, 0, 0.5], ["I", "4i", 0.2945, 0, 0.9677], ["I", "8j", 0.0762, 0.2131, 0.2919]], "relaxed_in": "r²SCAN+U+rVV10 (U = 1.7 eV on Mn)", "before_relaxation": {"source": "a calculated one from the Alexandria database", "space_group": "C2/m", "cell": {"a": 9.016, "b": 9.667, "c": 7.767, "beta": 96.57}, "sites": [["Mn", "2a", 0, 0, 0], ["Au", "2c", 0, 0, 0.5], ["I", "4i", 0.2869, 0, 0.9451], ["I", "8j", 0.0706, 0.1962, 0.277]]}}, "values": {"formation_energy_eV_per_atom": -0.25, "energy_above_hull_meV_per_atom": 93, "band_gap_eV": 0.0, "states_at_fermi_level_per_eV_per_atom": 0.47, "unenhanced_sommerfeld_coefficient_mJ_per_K2_per_mol_of_atoms": 1.11, "density_g_per_cm3": 5.53, "volume_Å3_per_atom": 38.04, "magnetic_order": "ferromagnetic", "kind_of_order_is_decided_in_this_method": true, "net_moment_μB_per_formula_unit": 4.02, "formation_energy_with_spin_orbit_eV_per_atom": -0.249, "band_gap_with_spin_orbit_eV": 0.0, "states_at_fermi_level_with_spin_orbit_per_eV_per_atom": 0.49, "dimensions_of_bonding": 1, "is_polar": false, "nearest_neighbours_Å": {"Au–I": 2.66, "Mn–I": 2.72}, "neighbours": {"Mn": "6 I (2 at 2.72 and 4 at 2.92 Å) [MnI₆ octahedron, angles 81 to 99°]", "Au": "4 I at 2.66 Å [AuI₄ square]", "I1": "1 Mn at 2.72 Å", "I2": "1 Au at 2.66 Å and 1 Mn at 2.92 Å (Au–I–Mn 88°)"}, "shortest_distances_of_other_pairs_Å": {"Mn–Au": 3.88}, "lowest_mixture_of_other_formulas": [{"formula": "AuI3", "space_group": "P2_1/c", "share_of_atoms": 0.5, "formation_energy_eV_per_atom": -0.049, "structure_is_by_analogy": true}, {"formula": "MnI2", "space_group": "P-3m1", "share_of_atoms": 0.375, "formation_energy_eV_per_atom": -0.848, "structure_is_from": "the Materials Project"}, {"formula": "I2", "share_of_atoms": 0.125}], "energy_above_that_mixture_meV_per_atom": 93}, "notes_on_the_results": {"notes": ["The strongest bonds, judged by their lengths, form chains, and the shortest contact between those is I–I at 3.58 Å.", "Occupations of the d shells' natural orbitals, out of 1 for each spin, with U = 1.7 eV on Mn: Mn, majority 1.00 × 3, 0.99, 0.91 and minority 0.18, 0.12, 0.04 × 2, 0.02.", "The electrons with a U may settle in several states, and this is the lowest that a search found in this cell.", "The crystal comes out as a metal with its U, which suits insulators: a U favours moments, and an order of charges or orbitals that would open a gap can be missed."]}, "run_times": {"relaxation_and_ground_state": ["The learned potential PET-OMat, first guess at the structure, which DFT may not use (8 atoms): 11 s on 4 vCPUs (Intel Xeon).", "r²SCAN+U+rVV10 single point, 11 runs (8 atoms, spin-polarised): from 13 s (32 k-points) to 29 s (60 k-points, light settings) on 4 vCPUs (Intel Xeon), summing to 3.9 min.", "r²SCAN+U+rVV10 single point, 10 runs (spin-polarised, light settings): from 6 s (16 atoms, 36 k-points) to 29 s (32 atoms, 18 k-points) on 16 vCPUs, summing to 1.9 min.", "r²SCAN+U+rVV10 search for the lowest filling of the orbitals, 2 runs (8 atoms, spin-polarised, light settings): 21 s (8 k-points) and 24 s (12 k-points) on 4 vCPUs (Intel Xeon).", "r²SCAN+U+rVV10 relaxation, 5 runs (spin-polarised): from 21 s (8 atoms, 147 k-points, 2 steps) to 2.4 min (8 atoms, 320 k-points, 8 steps) on 16 vCPUs, summing to 6.6 min.", "r²SCAN+U+rVV10 single point with band energies, 3 runs (8 atoms, 324 k-points, spin-polarised): from 17 s (bands at 19 k-points) to 26 s (bands at 223 k-points) on 16 vCPUs (AMD EPYC), summing to 61 s.", "r²SCAN+U+rVV10 single point with density of states (8 atoms, 75 k-points, 600-point k-mesh for the density of states, spin-polarised): 23 s on 16 vCPUs (Intel Xeon).", "r²SCAN+U+rVV10+SOC single point with density of states (8 atoms, 75 k-points, 600-point k-mesh for the density of states): 43 s on 16 vCPUs (AMD EPYC).", "Together these used 3.2 vCPU-hours."]}}